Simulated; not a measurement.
{"material": "amorphous SiO₂/largely crystalline HfO₂ with an oxide layer of 75% Sc and 25% C", "family": "dipole layers between amorphous silica and largely crystalline hafnia", "design": {"dopant": "Sc", "codopant": "C", "share": 25}, "added_cations_1e14_per_cm2": {"C": 1.81, "Sc": 5.44}, "method": "Learned potentials made this structure. NEP89 quenched the two films, and PET-MAD relaxed them, and then, with every mass set to 25 u, melted the middle of the stack at 5000 K, held it at 3200 K for 4.5 ps, cooled it to 1400 K in 9 ps and then to 100 K, and relaxed it. r²SCAN at 500 eV (PAW, Γ point, dipole correction) then relaxed it for up to 12 steps, towards 0.12 eV/Å. Atoms tagged 0 stayed where the potentials put them, and those tagged 2 moved as one body. The undoped stacks' and crystalline oxides' values were calculated beforehand in the DFT code, with the same PAW files. A threshold shift is the vacuum step of a blank, which is the same stack with a layer of HfO₂, less this stack's. In trials with C alone, no chain of bonds joined the silica to the hafnia in 12 of 16 cells. The shift of such a cell is that of two separate faces with the oxide between them, and not of a bonded gate stack. About half of the carbon was free CO₂.", "check_against_measurements": "This method missed its check: for six elements, differences between mean shifts were 0.32 V off, where 0.25 was allowed and predicting no change gives 0.44. That supports a large change's direction, and not its size. The other quantities are unchecked. No measured shift was compared for C. Measured with Sc alone, in other stacks: −0.05 V for a whole film of its oxide, with fixed charge taken out (Adachi et al., ECS Transactions 11(4), 157, 2007).", "limits": "There is no silicon channel, gate metal or fixed charge, and the layer was put at the interface by hand. The potentials have no explicit long-range electrostatics. PET-MAD's energies favour large dipoles more than r²SCAN's do, so it probably exaggerates differences between layers. The slab's free faces can set its gap. The melt's height is fixed by an assumed volume for each oxide, which the added thickness mostly repeats.", "note": "This is one small glass. Its step scatters from glass to glass by 0.6 to 1.2 V, depending on the layer, so only the mean of many is a prediction. A state's shares are as the DFT code divides it among the atoms, and another division would give other shares.", "zero_of_the_shifts": "The blank only adds HfO₂ to HfO₂, which should shift nothing, yet its vacuum step lies 0.26 ± 0.05 V from that of the stack with no layer, for an unknown cause. So the zero of these shifts is unsure by about that much, and those from the blank were mostly more negative than the measured ones. This layer's mean shift is negative from the blank and positive from the stack with no layer, so the calculation doesn't show which way it moves a threshold.", "threshold_shift_of_all_cells_V": {"mean": -0.112, "standard_error": 0.085, "cells": 128, "mean_from_the_stack_with_no_layer": 0.152}, "r2SCAN": {"vacuum_step_hafnia_less_silica_eV": -2.042, "slab_gap_eV": 3.876, "highest_filled_state_shares": {"O": 0.95, "Si": 0.03, "Hf": 0.01, "Sc": 0.01, "C": 0.0}, "lowest_empty_state_shares": {"O": 0.39, "Si": 0.0, "Hf": 0.5, "Sc": 0.11, "C": 0.0}, "threshold_shift_V": 0.353, "largest_force_left_eV_per_angstrom": 1.995, "dopants": {"C": {"effective_coordination_number": 2.87, "oxygen_bond_angstrom": 1.268, "share_of_its_oxygens_on_Si": 0.17, "share_of_its_oxygens_on_Hf": 0.5}, "Sc": {"effective_coordination_number": 4.43, "oxygen_bond_angstrom": 2.021, "share_of_its_oxygens_on_Si": 0.38, "share_of_its_oxygens_on_Hf": 0.65}}, "Si_O_Si_bridges": 42, "oxygens_on_one_Si": 12, "O_O_bonds": 0}, "structure_from_the_learned_potentials": {"cell_angstrom": [10.5, 10.5, 29.0], "elements": "O O O O O O O O O Si O O Si Si O Si Si Si O O O O O O O Si O O O O O Si O O O O O O O O O O Si Si Si O Si O O O Si O O O Si Si O O Si Si Si O Si O Si Si O O Si O Si Si O Hf O O O O O O O Hf Hf O O O Hf Hf O Hf O O O Hf Hf O Hf O O O Hf O O O O O O Hf O O O O Hf O O Hf O Hf Hf O O O O Hf O Hf O O O O O Hf O Hf Hf O Hf Hf O Hf O Hf O O O O O Sc Sc C Sc O O O O O O C O Sc O Sc O O Sc", "tags": "100100010010101110101101110110001101111000110010000000101110111110110000222121121221112121122211111112121211212221111122122112111222221221222122111111111111111111111", "positions_angstrom": [[1.684, 1.725, 10.427], [7.977, 2.748, 6.865], [0.426, 9.484, 7.447], [2.752, 0.098, 12.217], [2.584, 2.646, 5.737], [4.185, 0.449, 6.198], [9.515, 9.741, 5.26], [1.634, 5.554, 9.866], [2.039, 4.202, 7.763], [7.746, 1.691, 8.06], [0.283, 10.398, 12.0], [6.371, 1.012, 7.603], [2.497, 0.741, 9.389], [0.568, 9.525, 5.82], [5.728, 4.471, 13.292], [5.311, 5.156, 9.723], [2.532, 6.786, 13.125], [9.56, 9.828, 8.235], [6.406, 10.366, 10.285], [1.297, 8.131, 5.323], [1.342, 6.911, 14.32], [4.109, 0.77, 9.579], [8.597, 4.931, 5.623], [8.629, 6.237, 10.051], [7.601, 2.089, 9.639], [4.312, 1.825, 14.58], [0.085, 3.268, 6.235], [10.352, 5.636, 11.986], [5.66, 6.382, 10.685], [8.351, 9.051, 7.479], [9.152, 0.88, 8.065], [5.559, 10.349, 6.856], [4.174, 2.437, 13.061], [9.279, 8.163, 11.875], [2.138, 6.81, 7.499], [2.064, 9.726, 9.88], [9.675, 9.472, 9.769], [6.473, 2.123, 11.962], [4.412, 8.782, 16.717], [9.245, 4.48, 8.207], [2.243, 1.184, 7.889], [7.773, 6.522, 7.574], [9.07, 6.53, 11.607], [2.829, 9.244, 11.268], [9.147, 3.828, 6.699], [1.614, 5.299, 5.44], [5.311, 3.238, 12.191], [8.038, 7.598, 5.237], [1.598, 0.23, 5.487], [6.657, 4.666, 8.834], [1.607, 3.85, 6.245], [4.051, 5.562, 8.757], [10.165, 6.702, 6.603], [6.602, 9.758, 5.716], [7.208, 1.133, 10.897], [1.216, 6.734, 6.164], [1.105, 2.346, 12.808], [9.149, 9.517, 16.284], [5.027, 9.91, 9.618], [2.69, 1.112, 6.32], [6.12, 4.241, 14.924], [2.235, 7.986, 12.067], [9.489, 9.671, 11.355], [4.334, 8.922, 10.727], [1.426, 1.038, 11.924], [8.066, 5.465, 8.755], [4.891, 3.895, 10.778], [8.388, 0.339, 11.661], [8.619, 6.443, 6.201], [5.19, 9.317, 8.088], [2.451, 5.576, 8.511], [8.099, 9.102, 5.867], [5.507, 3.974, 21.945], [4.037, 7.474, 23.333], [2.742, 2.227, 23.708], [1.504, 9.401, 16.262], [5.184, 9.224, 23.758], [6.883, 5.587, 19.973], [9.621, 4.045, 18.002], [8.036, 3.975, 21.755], [7.098, 3.646, 17.96], [6.624, 5.724, 22.236], [1.373, 2.227, 22.233], [1.651, 2.258, 20.073], [9.403, 5.735, 19.869], [6.438, 7.888, 14.149], [1.374, 9.226, 22.23], [0.339, 5.744, 18.393], [10.435, 2.224, 23.759], [2.967, 0.48, 19.656], [6.579, 7.445, 18.048], [2.742, 9.229, 23.705], [2.74, 5.73, 23.706], [4.037, 0.474, 23.335], [8.31, 3.956, 19.659], [4.167, 2.185, 19.991], [3.082, 4.038, 19.593], [4.117, 9.151, 19.595], [2.878, 1.923, 15.414], [4.534, 0.266, 14.85], [3.152, 10.424, 16.387], [2.787, 7.476, 21.748], [1.633, 5.71, 20.101], [5.182, 5.723, 23.758], [1.805, 0.742, 17.991], [7.991, 5.727, 23.712], [6.904, 2.275, 20.153], [5.609, 2.179, 18.571], [0.257, 3.976, 21.946], [6.925, 9.182, 20.103], [0.258, 7.476, 21.945], [10.435, 9.226, 23.758], [9.288, 7.475, 23.338], [9.389, 9.224, 19.482], [9.45, 2.157, 19.696], [5.16, 7.455, 15.409], [1.569, 7.449, 18.169], [0.197, 8.969, 17.764], [4.036, 3.973, 23.336], [8.037, 0.476, 21.753], [9.507, 7.304, 17.929], [7.993, 2.227, 23.713], [8.039, 7.474, 21.754], [0.499, 2.328, 18.309], [4.348, 0.626, 17.952], [6.624, 2.226, 22.238], [1.626, 9.324, 20.076], [6.891, 0.503, 18.238], [4.527, 3.836, 18.142], [2.787, 0.476, 21.749], [5.509, 0.476, 21.946], [9.29, 0.474, 23.337], [0.258, 0.476, 21.942], [1.372, 5.727, 22.232], [2.849, 7.568, 19.695], [5.184, 2.224, 23.763], [6.625, 9.225, 22.235], [8.295, 0.401, 19.664], [5.511, 7.474, 21.945], [9.287, 3.975, 23.339], [7.993, 9.228, 23.711], [8.151, 7.459, 19.503], [2.784, 3.976, 21.751], [10.434, 5.726, 23.76], [7.863, 6.09, 12.547], [7.697, 4.098, 15.077], [2.684, 5.355, 12.462], [1.277, 4.511, 11.421], [8.564, 3.103, 16.454], [1.015, 5.907, 15.111], [6.072, 6.62, 12.57], [5.562, 5.482, 15.872], [0.41, 6.114, 16.173], [5.395, 2.822, 15.327], [9.605, 0.589, 17.731], [3.925, 7.098, 13.914], [8.297, 1.075, 15.954], [8.973, 0.226, 16.574], [1.356, 4.739, 14.728], [1.233, 2.804, 14.766], [1.674, 4.029, 18.138], [5.681, 9.318, 18.37], [0.029, 2.505, 16.217], [4.089, 5.992, 19.323], [5.746, 5.499, 18.261]]}, "structure_after_r2SCAN": {"cell_angstrom": [10.5, 10.5, 29.0], "elements": "O O O O O O O O O Si O O Si Si O Si Si Si O O O O O O O Si O O O O O Si O O O O O O O O O O Si Si Si O Si O O O Si O O O Si Si O O Si Si Si O Si O Si Si O O Si O Si Si O Hf O O O O O O O Hf Hf O O O Hf Hf O Hf O O O Hf Hf O Hf O O O Hf O O O O O O Hf O O O O Hf O O Hf O Hf Hf O O O O Hf O Hf O O O O O Hf O Hf Hf O Hf Hf O Hf O Hf O O O O O Sc Sc C Sc O O O O O O C O Sc O Sc O O Sc", "tags": "100100010010101110101101110110001101111000110010000000101110111110110000222121121221112121122211111112121211212221111122122112111222221221222122111111111111111111111", "positions_angstrom": [[1.683, 1.667, 10.405], [7.977, 2.748, 6.865], [0.426, 9.484, 7.447], [2.746, 0.065, 12.229], [2.584, 2.646, 5.737], [4.185, 0.449, 6.198], [9.515, 9.741, 5.26], [1.623, 5.581, 9.857], [2.039, 4.202, 7.763], [7.746, 1.691, 8.06], [0.292, 10.391, 12.019], [6.371, 1.012, 7.603], [2.516, 0.696, 9.375], [0.568, 9.525, 5.82], [5.705, 4.428, 13.122], [5.308, 5.138, 9.682], [2.728, 6.674, 13.078], [9.56, 9.828, 8.235], [6.463, 10.356, 10.225], [1.297, 8.131, 5.323], [1.591, 6.831, 14.316], [4.125, 0.759, 9.582], [8.597, 4.931, 5.623], [8.624, 6.228, 10.055], [7.627, 2.101, 9.638], [4.293, 1.777, 14.364], [0.085, 3.268, 6.235], [10.322, 5.564, 11.984], [5.639, 6.349, 10.664], [8.351, 9.051, 7.479], [9.152, 0.88, 8.065], [5.559, 10.349, 6.856], [4.113, 2.423, 12.881], [9.307, 8.142, 11.869], [2.138, 6.81, 7.499], [2.118, 9.673, 9.883], [9.701, 9.476, 9.769], [6.466, 2.092, 11.925], [4.317, 8.75, 16.434], [9.245, 4.48, 8.207], [2.243, 1.184, 7.889], [7.773, 6.522, 7.574], [9.068, 6.508, 11.616], [2.884, 9.212, 11.277], [9.147, 3.828, 6.699], [1.614, 5.299, 5.44], [5.289, 3.206, 12.049], [8.038, 7.598, 5.237], [1.598, 0.23, 5.487], [6.657, 4.666, 8.834], [1.607, 3.85, 6.245], [4.051, 5.562, 8.757], [10.165, 6.702, 6.603], [6.602, 9.758, 5.716], [7.239, 1.116, 10.877], [1.216, 6.734, 6.164], [1.135, 2.396, 12.736], [9.249, 9.606, 16.159], [5.059, 9.912, 9.614], [2.69, 1.112, 6.32], [6.133, 4.153, 14.705], [2.379, 7.908, 12.07], [9.508, 9.658, 11.357], [4.408, 8.937, 10.762], [1.432, 1.025, 11.918], [8.066, 5.465, 8.755], [4.871, 3.836, 10.64], [8.401, 0.326, 11.664], [8.619, 6.443, 6.201], [5.19, 9.317, 8.088], [2.451, 5.576, 8.511], [8.099, 9.102, 5.867], [5.38, 3.913, 21.608], [3.911, 7.414, 22.995], [2.615, 2.167, 23.37], [1.476, 9.256, 15.957], [5.057, 9.163, 23.421], [6.78, 5.566, 19.627], [9.521, 3.972, 17.726], [7.91, 3.915, 21.418], [6.996, 3.566, 17.644], [6.497, 5.663, 21.899], [1.246, 2.166, 21.895], [1.548, 2.168, 19.752], [9.285, 5.698, 19.556], [6.554, 7.979, 14.099], [1.247, 9.165, 21.893], [0.235, 5.682, 18.075], [10.308, 2.163, 23.422], [2.817, 0.434, 19.324], [6.447, 7.408, 17.586], [2.616, 9.168, 23.368], [2.614, 5.67, 23.369], [3.91, 0.413, 22.998], [8.197, 3.913, 19.341], [4.05, 2.122, 19.658], [2.986, 3.985, 19.278], [3.978, 9.111, 19.332], [2.856, 1.878, 15.208], [4.504, 0.21, 14.576], [3.068, 10.343, 16.031], [2.66, 7.415, 21.411], [1.534, 5.668, 19.783], [5.055, 5.663, 23.421], [1.511, 0.544, 17.723], [7.865, 5.666, 23.374], [6.76, 2.214, 19.808], [5.47, 2.126, 18.212], [0.13, 3.916, 21.609], [6.806, 9.107, 19.758], [0.131, 7.416, 21.608], [10.309, 9.165, 23.421], [9.161, 7.415, 23.001], [9.249, 9.288, 19.1], [9.354, 2.155, 19.522], [5.397, 7.416, 15.388], [1.569, 7.324, 17.811], [0.329, 8.949, 17.582], [3.909, 3.913, 22.999], [7.911, 0.415, 21.416], [9.503, 7.307, 17.678], [7.867, 2.167, 23.376], [7.912, 7.414, 21.416], [0.354, 2.281, 18.042], [4.131, 0.579, 17.647], [6.498, 2.165, 21.901], [1.454, 9.202, 19.656], [6.69, 0.441, 17.89], [4.4, 3.793, 17.818], [2.66, 0.416, 21.412], [5.382, 0.415, 21.609], [9.163, 0.414, 22.999], [0.132, 0.415, 21.605], [1.246, 5.667, 21.895], [2.797, 7.457, 19.369], [5.057, 2.164, 23.425], [6.498, 9.165, 21.898], [8.136, 0.43, 19.314], [5.384, 7.414, 21.608], [9.16, 3.914, 23.002], [7.866, 9.168, 23.374], [8.096, 7.454, 19.152], [2.658, 3.915, 21.414], [10.308, 5.665, 23.423], [7.834, 6.099, 12.536], [7.709, 3.982, 14.792], [2.659, 5.222, 12.446], [1.238, 4.47, 11.344], [8.55, 2.948, 16.137], [1.339, 5.841, 15.126], [6.063, 6.715, 12.507], [5.647, 5.38, 15.69], [0.364, 5.876, 15.901], [5.379, 2.747, 15.147], [9.209, 0.952, 17.417], [4.185, 6.942, 13.761], [8.216, 0.979, 15.442], [8.877, 0.287, 16.254], [2.082, 4.84, 15.065], [1.386, 3.035, 14.629], [1.571, 3.946, 17.876], [5.528, 9.284, 18.081], [0.067, 2.551, 15.901], [4.025, 5.907, 19.053], [5.666, 5.386, 17.924]]}, "run_times": ["melt and quench of 2 cells with the learned potential PET-MAD, 64 runs (165 atoms): 2,082 to 5,912 s each on 4 vCPUs (AMD EPYC, Intel Xeon).", "r²SCAN relaxation, 128 runs (165 atoms): 123 to 1,053 s each on 16 vCPUs (AMD EPYC, Intel Xeon).", "HSE06 single point, 4 runs (165 atoms): 531 to 640 s each on 16 vCPUs (AMD EPYC, Intel Xeon)."]}